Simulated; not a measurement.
{"material": "amorphous SiO₂/largely crystalline HfO₂ with an oxide layer of 75% Sr and 25% Mo", "family": "dipole layers between amorphous silica and largely crystalline hafnia", "design": {"dopant": "Sr", "codopant": "Mo", "share": 25}, "added_cations_1e14_per_cm2": {"Mo": 1.81, "Sr": 5.44}, "method": "Learned potentials made this structure. NEP89 quenched the two films, and PET-MAD relaxed them, and then, with every mass set to 25 u, melted the middle of the stack at 5000 K, held it at 3200 K for 4.5 ps, cooled it to 1400 K in 9 ps and then to 100 K, and relaxed it. r²SCAN at 500 eV (PAW, Γ point, dipole correction) then relaxed it for up to 12 steps, towards 0.12 eV/Å. Atoms tagged 0 stayed where the potentials put them, and those tagged 2 moved as one body. The undoped stacks' and crystalline oxides' values were calculated beforehand in the DFT code, with the same PAW files. A threshold shift is the vacuum step of a blank, which is the same stack with a layer of HfO₂, less this stack's.", "check_against_measurements": "This method missed its check: for six elements, differences between mean shifts were 0.32 V off, where 0.25 was allowed and predicting no change gives 0.44. That supports a large change's direction, and not its size. The other quantities are unchecked. No measured shift was compared for Mo. Measured with Sr alone, in other stacks: the most negative of five caps of unknown dose (Kirsch et al., Applied Physics Letters, 2008), whose shifts were 0.25 to 0.6 V in size (Sivasubramani et al., VLSI Symposium 2007).", "limits": "There is no silicon channel, gate metal or fixed charge, and the layer was put at the interface by hand. The potentials have no explicit long-range electrostatics. PET-MAD's energies favour large dipoles more than r²SCAN's do, so it probably exaggerates differences between layers. The slab's free faces can set its gap. The melt's height is fixed by an assumed volume for each oxide, which the added thickness mostly repeats.", "note": "This is one small glass. Its step scatters from glass to glass by 0.6 to 1.2 V, depending on the layer, so only the mean of many is a prediction. A state's shares are as the DFT code divides it among the atoms, and another division would give other shares.", "zero_of_the_shifts": "The blank only adds HfO₂ to HfO₂, which should shift nothing, yet its vacuum step lies 0.26 ± 0.05 V from that of the stack with no layer, for an unknown cause. So the zero of these shifts is unsure by about that much, and those from the blank were mostly more negative than the measured ones.", "threshold_shift_of_all_cells_V": {"mean": -0.851, "standard_error": 0.081, "cells": 127, "mean_from_the_stack_with_no_layer": -0.588}, "r2SCAN": {"vacuum_step_hafnia_less_silica_eV": 0.524, "slab_gap_eV": 2.7, "highest_filled_state_shares": {"Si": 0.0, "O": 0.95, "Hf": 0.05, "Mo": 0.0, "Sr": 0.0}, "lowest_empty_state_shares": {"Si": 0.01, "O": 0.42, "Hf": 0.01, "Mo": 0.55, "Sr": 0.02}, "threshold_shift_V": -2.357, "largest_force_left_eV_per_angstrom": 0.087, "dopants": {"Mo": {"effective_coordination_number": 3.75, "oxygen_bond_angstrom": 1.772, "share_of_its_oxygens_on_Si": 0.12, "share_of_its_oxygens_on_Hf": 0.38}, "Sr": {"effective_coordination_number": 4.8, "oxygen_bond_angstrom": 2.482, "share_of_its_oxygens_on_Si": 0.35, "share_of_its_oxygens_on_Hf": 0.5}}, "Si_O_Si_bridges": 45, "oxygens_on_one_Si": 6, "O_O_bonds": 0}, "structure_from_the_learned_potentials": {"cell_angstrom": [10.5, 10.5, 30.0], "elements": "Si O O O O Si O Si O O O O O O O O Si O O O O Si Si O Si Si Si Si O O O O O O O O O Si O O O Si Si O O O Si O Si Si Si Si O O Si O O O O O O O Si Si O O Si Si O Si O O Hf O O O Hf O O Hf O Hf Hf Hf O O O Hf Hf Hf O O O O O O O O O O O Hf O Hf Hf O O O Hf Hf O Hf O Hf O O O O O Hf Hf O O O O O Hf O O O O Hf Hf O Hf O O O O O O O Hf Hf O O Mo O O Sr Sr Sr Sr O O O Sr O Mo O Sr O O O", "tags": "11111001100110100000000001110111011111111100100110011011011010110000000121211111112121121212121212212222112111111121222221222111221221112222122211111111111111111111", "positions_angstrom": [[1.599, 9.529, 11.664], [6.494, 4.083, 11.904], [8.216, 0.034, 13.093], [2.195, 7.99, 11.498], [4.112, 0.026, 10.671], [8.188, 0.898, 7.086], [1.486, 5.811, 5.437], [4.257, 10.262, 12.266], [0.226, 6.485, 12.129], [5.612, 6.841, 7.433], [10.018, 4.666, 8.696], [8.686, 3.517, 10.58], [9.316, 5.834, 14.275], [2.063, 1.444, 8.057], [8.734, 9.244, 10.684], [3.98, 1.221, 6.108], [5.26, 0.381, 6.679], [0.76, 6.857, 7.752], [5.217, 0.581, 8.279], [10.128, 4.132, 6.19], [8.543, 2.496, 7.412], [6.962, 6.324, 8.232], [1.515, 7.2, 6.346], [6.756, 0.891, 6.274], [4.861, 9.972, 9.388], [1.669, 6.451, 11.462], [10.071, 2.713, 10.966], [8.851, 1.485, 13.614], [9.312, 0.175, 6.112], [5.01, 1.094, 12.864], [8.31, 5.86, 11.692], [2.979, 2.753, 12.885], [3.102, 7.544, 6.56], [0.158, 9.591, 12.395], [4.976, 8.996, 12.859], [2.637, 10.283, 12.688], [6.256, 9.387, 9.985], [1.805, 3.906, 12.78], [1.514, 10.265, 10.232], [10.47, 1.751, 9.698], [6.782, 5.409, 9.622], [6.691, 3.895, 13.523], [1.259, 4.335, 6.15], [4.125, 8.691, 8.694], [1.624, 5.863, 9.971], [7.865, 5.227, 7.366], [2.407, 1.551, 6.426], [8.718, 7.994, 13.02], [9.29, 6.492, 12.79], [0.943, 5.465, 8.573], [9.067, 4.085, 7.445], [7.736, 9.172, 9.403], [7.689, 2.642, 13.826], [0.387, 9.993, 7.976], [9.048, 9.391, 12.268], [9.657, 1.239, 14.965], [1.448, 0.438, 5.731], [9.754, 1.877, 12.317], [5.19, 3.512, 14.073], [7.754, 7.709, 8.665], [0.855, 3.612, 11.456], [8.077, 10.421, 8.431], [7.587, 4.695, 10.855], [4.257, 2.222, 13.741], [0.643, 8.482, 5.793], [5.111, 9.277, 6.354], [0.287, 9.986, 6.353], [4.492, 8.036, 7.238], [2.027, 2.975, 5.693], [0.948, 0.635, 8.977], [1.867, 4.512, 7.653], [3.99, 1.571, 15.182], [8.321, 9.697, 23.025], [6.027, 4.266, 18.717], [4.44, 9.69, 24.511], [5.856, 2.717, 20.798], [9.924, 0.91, 20.405], [3.264, 0.963, 18.909], [4.069, 8.001, 15.642], [2.019, 6.228, 19.247], [5.763, 9.719, 20.516], [4.721, 7.931, 20.359], [0.486, 0.936, 24.122], [2.031, 9.702, 19.221], [7.206, 0.948, 22.742], [8.544, 6.198, 20.83], [9.239, 7.863, 15.966], [5.738, 0.943, 24.135], [7.322, 6.201, 19.142], [3.078, 6.181, 23.031], [3.293, 9.688, 20.866], [1.631, 9.683, 24.549], [5.846, 6.12, 20.566], [4.44, 6.185, 24.512], [3.324, 6.194, 20.855], [1.632, 6.181, 24.549], [1.976, 2.874, 17.016], [6.885, 6.197, 24.563], [1.635, 2.682, 24.548], [0.576, 6.214, 20.694], [4.49, 4.441, 22.547], [0.488, 7.934, 24.126], [4.486, 0.938, 22.55], [0.487, 4.434, 24.125], [1.961, 2.654, 19.039], [3.301, 2.7, 20.838], [4.443, 2.693, 24.504], [7.612, 5.929, 16.925], [7.275, 2.679, 19.363], [9.925, 7.975, 20.412], [0.792, 4.562, 18.808], [4.661, 0.981, 20.396], [3.335, 4.426, 18.895], [9.958, 4.459, 20.405], [9.733, 0.948, 22.538], [6.002, 1.149, 18.807], [9.738, 7.942, 22.542], [4.49, 7.933, 22.553], [9.69, 9.697, 24.496], [5.737, 4.443, 24.137], [8.323, 6.197, 23.03], [3.324, 7.975, 18.871], [7.208, 7.945, 22.745], [6.886, 2.694, 24.557], [6.883, 9.694, 24.554], [8.579, 7.966, 18.899], [4.689, 4.408, 20.416], [8.552, 9.708, 20.836], [1.959, 0.933, 22.734], [9.692, 6.191, 24.504], [8.568, 2.675, 20.93], [8.321, 2.698, 23.026], [3.076, 9.684, 23.032], [0.598, 9.707, 20.683], [7.191, 9.678, 19.009], [8.558, 4.371, 18.942], [9.735, 4.445, 22.541], [1.964, 7.932, 22.741], [7.208, 4.45, 22.746], [1.96, 4.433, 22.736], [0.539, 2.678, 20.519], [9.694, 2.693, 24.498], [5.739, 7.941, 24.14], [3.076, 2.685, 23.027], [6.842, 5.312, 14.248], [1.106, 3.864, 14.196], [8.004, 6.776, 15.435], [6.671, 7.792, 14.946], [2.111, 6.309, 17.028], [4.394, 3.483, 16.908], [4.86, 6.783, 13.534], [0.374, 4.655, 16.356], [9.612, 10.153, 16.92], [6.09, 7.867, 18.816], [0.729, 0.82, 18.728], [2.55, 5.394, 12.388], [5.722, 9.994, 15.32], [0.825, 7.968, 18.873], [2.398, 7.921, 16.208], [8.561, 0.997, 18.896], [1.584, 1.417, 15.177], [7.269, 9.878, 17.05], [1.509, 7.737, 14.766], [1.89, 9.545, 16.867]]}, "structure_after_r2SCAN": {"cell_angstrom": [10.5, 10.5, 30.0], "elements": "Si O O O O Si O Si O O O O O O O O Si O O O O Si Si O Si Si Si Si O O O O O O O O O Si O O O Si Si O O O Si O Si Si Si Si O O Si O O O O O O O Si Si O O Si Si O Si O O Hf O O O Hf O O Hf O Hf Hf Hf O O O Hf Hf Hf O O O O O O O O O O O Hf O Hf Hf O O O Hf Hf O Hf O Hf O O O O O Hf Hf O O O O O Hf O O O O Hf Hf O Hf O O O O O O O Hf Hf O O Mo O O Sr Sr Sr Sr O O O Sr O Mo O Sr O O O", "tags": "11111001100110100000000001110111011111111100100110011011011010110000000121211111112121121212121212212222112111111121222221222111221221112222122211111111111111111111", "positions_angstrom": [[1.427, 9.529, 11.688], [6.214, 4.0, 11.71], [8.005, 0.05, 12.918], [1.987, 7.988, 11.531], [4.032, 0.019, 10.617], [8.188, 0.898, 7.086], [1.486, 5.811, 5.437], [4.103, 10.242, 12.216], [-0.045, 6.475, 11.975], [5.612, 6.841, 7.433], [10.018, 4.666, 8.696], [8.492, 3.475, 10.409], [9.012, 5.822, 14.2], [2.063, 1.444, 8.057], [8.756, 9.225, 10.624], [3.98, 1.221, 6.108], [5.26, 0.381, 6.679], [0.76, 6.857, 7.752], [5.217, 0.581, 8.279], [10.128, 4.132, 6.19], [8.543, 2.496, 7.412], [6.962, 6.324, 8.232], [1.515, 7.2, 6.346], [6.756, 0.891, 6.274], [4.861, 9.972, 9.388], [1.452, 6.456, 11.46], [9.893, 2.711, 10.833], [8.559, 1.528, 13.432], [9.312, 0.175, 6.112], [4.845, 1.064, 12.82], [8.092, 5.767, 11.64], [2.847, 2.778, 12.546], [3.102, 7.544, 6.56], [-0.0, 9.638, 12.444], [4.721, 8.932, 12.806], [2.485, 10.307, 12.653], [6.253, 9.399, 9.991], [1.607, 3.847, 12.628], [1.415, 10.261, 10.251], [10.399, 1.741, 9.604], [6.644, 5.401, 9.544], [6.37, 3.897, 13.343], [1.259, 4.335, 6.15], [4.125, 8.691, 8.694], [1.603, 5.885, 9.963], [7.865, 5.227, 7.366], [2.407, 1.551, 6.426], [8.487, 7.98, 12.917], [9.049, 6.462, 12.722], [0.943, 5.465, 8.573], [9.067, 4.085, 7.445], [7.727, 9.171, 9.39], [7.437, 2.705, 13.618], [0.387, 9.993, 7.976], [8.899, 9.384, 12.228], [9.274, 1.333, 14.837], [1.448, 0.438, 5.731], [9.545, 1.893, 12.183], [4.923, 3.462, 13.972], [7.754, 7.709, 8.665], [0.649, 3.645, 11.296], [8.077, 10.421, 8.431], [7.384, 4.628, 10.773], [3.973, 2.202, 13.573], [0.643, 8.482, 5.793], [5.111, 9.277, 6.354], [0.287, 9.986, 6.353], [4.492, 8.036, 7.238], [2.027, 2.975, 5.693], [0.948, 0.635, 8.977], [1.867, 4.512, 7.653], [3.515, 1.546, 14.955], [7.487, 9.609, 22.738], [5.252, 4.32, 18.503], [3.606, 9.602, 24.224], [5.062, 2.657, 20.551], [9.089, 0.828, 20.149], [2.414, 0.831, 18.647], [3.413, 7.812, 15.528], [1.208, 6.104, 18.944], [4.962, 9.725, 20.061], [3.898, 7.871, 20.055], [-0.348, 0.848, 23.835], [1.221, 9.604, 18.964], [6.372, 0.86, 22.455], [7.743, 6.071, 20.558], [8.735, 7.894, 15.844], [4.904, 0.855, 23.848], [6.509, 6.06, 18.907], [2.244, 6.093, 22.744], [2.507, 9.561, 20.573], [0.798, 9.595, 24.262], [5.036, 6.087, 20.353], [3.607, 6.097, 24.226], [2.512, 6.135, 20.548], [0.799, 6.092, 24.263], [1.294, 2.661, 16.785], [6.052, 6.109, 24.276], [0.802, 2.594, 24.262], [-0.217, 6.085, 20.401], [3.657, 4.352, 22.261], [-0.345, 7.846, 23.839], [3.653, 0.85, 22.263], [-0.346, 4.345, 23.838], [1.161, 2.557, 18.808], [2.491, 2.614, 20.538], [3.61, 2.604, 24.218], [7.087, 5.889, 16.709], [6.452, 2.634, 19.086], [9.169, 7.853, 20.162], [-0.01, 4.418, 18.513], [3.853, 0.961, 20.066], [2.537, 4.336, 18.638], [9.146, 4.339, 20.134], [8.9, 0.86, 22.251], [4.963, 1.477, 18.298], [8.904, 7.854, 22.256], [3.657, 7.845, 22.266], [8.857, 9.609, 24.209], [4.903, 4.355, 23.85], [7.49, 6.108, 22.744], [2.538, 7.876, 18.526], [6.375, 7.857, 22.458], [6.052, 2.606, 24.27], [6.049, 9.606, 24.268], [7.821, 7.816, 18.652], [3.887, 4.377, 20.169], [7.756, 9.576, 20.561], [1.126, 0.845, 22.447], [8.858, 6.103, 24.217], [7.765, 2.596, 20.658], [7.488, 2.609, 22.74], [2.243, 9.596, 22.745], [-0.211, 9.615, 20.419], [6.527, 9.423, 18.782], [7.76, 4.246, 18.663], [8.901, 4.357, 22.255], [1.13, 7.844, 22.454], [6.374, 4.362, 22.46], [1.126, 4.345, 22.449], [-0.269, 2.572, 20.27], [8.86, 2.605, 24.211], [4.905, 7.852, 23.853], [2.242, 2.597, 22.74], [6.519, 5.351, 13.98], [0.895, 3.656, 14.013], [7.551, 6.777, 15.278], [6.2, 7.789, 14.834], [1.268, 6.2, 16.73], [3.756, 3.165, 16.836], [4.439, 6.722, 13.496], [-0.266, 4.337, 16.032], [8.92, 10.239, 16.688], [5.304, 7.733, 18.52], [-0.123, 0.725, 18.471], [2.288, 5.398, 12.404], [4.912, 9.835, 15.406], [0.045, 7.863, 18.608], [1.697, 7.812, 16.005], [7.648, 0.904, 18.696], [1.167, 1.158, 14.978], [6.615, 9.823, 16.869], [0.946, 7.737, 14.478], [1.212, 9.478, 16.609]]}, "run_times": ["melt and quench of 2 cells with the learned potential PET-MAD, 64 runs (164 atoms): 2,013 to 4,847 s each on 4 vCPUs (AMD EPYC, Intel Xeon).", "r²SCAN relaxation, 128 runs (164 atoms): 104 to 1,006 s each on 16 vCPUs (AMD EPYC, Intel Xeon).", "HSE06 single point, 4 runs (164 atoms): 482 to 941 s each on 16 vCPUs (AMD EPYC, Intel Xeon)."]}